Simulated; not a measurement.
{"formula": "Ba2Sr4As3O2", "space_group": "I4/mmm", "property": "orbital make-up of the electronic states", "method": {"name": "r²SCAN+rVV10, with Löwdin's projections of the states", "program": "our DFT code", "known_error": "In our tests on 61 crystals, our DFT code and VASP agreed within 0.05 eV on a centre and 1 point on a share nine times in ten, but another choice of orbitals often changes a share by 10 to 60% of itself, and typically moves a centre by 0.1 eV, or by 0.3 for an early metal's d and 0.7 for a metal's p."}, "notes": ["Our DFT code projects the states on free atoms' orbitals, made orthogonal by Löwdin's method, and our own script averages over energy, so counts and shares are approximate.", "A shell's centre is the mean energy of the middle 80% of its filled states, over all its element's atoms, and its marks are the means around their 10% and 90% points. Its count includes its share of the bonds, so a formally empty shell has one too.", "What a shell has below the lowest energy that is counted, as in the 2s bands of N, O and F, is left out, so its count can be short.", "Energies are from the Fermi level, and states are counted down to −12 eV, or −17 for Ba 5p and As 4s. A shell may have gaps between its marks, so its centre is a mean and needn't be a level. Weight in a distant band can pull a mark far out, and the centre too.", "Densities of states are of both spins, and are converged to about 5%, except beside narrow peaks and in dips. Those at the Fermi level are averaged over about 0.1 eV, so beside a steep edge they take in its tail.", "The rest of the states lies in shells that aren't named, such as most elements' outer s, or in no orbital, as between the atoms. Most metals' empty p shells aren't projected on, so their neighbours' counts and shares take in part of that weight.", "The empty d shells of Ba and Sr are projected on for the shares, and not for the counts.", "The d shells of Ba and Sr are wide enough to take in part of the neighbours' states, so their weight at the Fermi level can be too high.", "These states are calculated without spin–orbit coupling, which would split Ba 5p."], "structure": {"cell": {"a": 4.934, "c": 25.419}, "sites": [["Ba", "4e", 0, 0, 0.304], ["Sr", "8g", 0, 0.5, 0.0801], ["As", "2a", 0, 0, 0], ["As", "4e", 0, 0, 0.1681], ["O", "4e", 0, 0, 0.4029]], "relaxed_in": "r²SCAN+rVV10", "starting_structure": "a calculated one from the Alexandria database"}, "values": {"filled_shells": {"Ba 5p": {"electrons_per_atom": 5.9, "centre_eV": -12.54, "lower_mark_eV": -12.8, "upper_mark_eV": -12.2}, "As 4s": {"electrons_per_atom": 1.8, "centre_eV": -8.86, "lower_mark_eV": -9.1, "upper_mark_eV": -8.7}, "As 4p": {"electrons_per_atom": 4.8, "centre_eV": -0.7, "lower_mark_eV": -1.5, "upper_mark_eV": -0.2}, "O 2p": {"electrons_per_atom": 5.4, "centre_eV": -2.23, "lower_mark_eV": -2.8, "upper_mark_eV": -1.6}}, "states_at_the_fermi_level_per_eV_per_atom": 0.48, "mean_states_per_eV_per_atom_in_ranges_from_the_fermi_level": {"−1.5 to 0 eV": 0.97, "−0.3 to 0 eV": 0.83, "0 to 0.3 eV": 0.3, "0 to 1.5 eV": 0.061}, "shares_at_the_fermi_level_percent": {"As 4p": 77, "Sr 4d": 9, "Ba 5d": 7, "O 2p": 4, "the rest": 4}, "states_at_the_fermi_level_per_eV_per_atom_of_its_element": {"Ba 5d": 0.19, "Sr 4d": 0.11, "As 4s": 0.002, "As 4p": 1.34, "O 2p": 0.093}}, "ground_state": {"method": "r²SCAN+rVV10", "program": "our DFT code", "energy_above_hull_meV_per_atom": 83, "magnetic_order": "none"}, "notes_on_the_results": {"notes": ["Within 1.5 eV of the Fermi level the density of states, per eV and atom and averaged over about 0.1 eV, is highest (1.51) at −0.45 eV. It stays above half of that from −1.28 to −0.12 eV. Unaveraged, it is under 0.002, as in a gap or a very light band, from about +0.33 to +1.58 eV."]}, "run_times": {"this_property": ["Our DFT code, r²SCAN+rVV10 single point with density of states, 2 runs (11 atoms, 8×8×8 k-mesh, 14×14×14 k-mesh for the density of states): 46 to 64 s each on 16 vCPUs (AMD EPYC).", "Of these, the runs added for the analysis of the shells (methods run: r²SCAN+rVV10) used 17 vCPU-minutes.", "Of these, the runs added for the analysis of the Fermi level (methods run: r²SCAN+rVV10) used 12 vCPU-minutes.", "A calculation may also rest on runs that weren't added for it."]}}